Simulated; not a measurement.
{"series": "Crystals of Zr with 2 ligands bound by 1 Cl, 1 ligand bound by 2 N, 1 ligand bound by 5 C", "what_changes": "the ligands, or the crystal's form", "about": "These values are gathered from the members' own records, and the series may have further members that aren't given here. A pair of members is compared in the methods that have both. The methods disagree on it if two put it in opposite orders, each by more than any stated margin, and it's otherwise too close to tell if one is within that margin. Signs are counted likewise. A percentage is null where the mean size is within the margin. Agreement between methods doesn't show that they're right.", "quantities": [{"quantity": "the static energy of sublimation, in kJ/mol", "methods_and_checks": ["Plane-wave PAW DFT in VASP 6.6.1, at 520 eV, without spin–orbit coupling. rev-vdW-DF2 relaxed the crystal, with its cell and in its starting symmetry unless a mode at Γ proved clearly unstable, and the free molecule. r²SCAN-D4, r²SCAN+rVV10 and, in all but the dearest crystals, PBE0-D4 are single points on those structures. The compound is taken to stay this crystal and to evaporate whole: melting, other crystal forms, the loss of a ligand and decomposition weren't calculated, so a value doesn't show that it can be sublimed. In a check against measurements, rev-vdW-DF2 met our marks for enthalpies and temperatures, but missed our mark for changes between like compounds. They're mostly halides, carbonyls, cyclopentadienyls and β-diketonates, with no amide or alkoxide. Some vibrations, single points and gases' shapes were redone after its first scores. On 69 measured crystals the enthalpy's mean error was 13% in rev-vdW-DF2, 13% in r²SCAN-D4, 19% in r²SCAN+rVV10 and 11% in PBE0-D4, with biases of +8%, +3%, +17% and +3%. Part of that is the measurements', as two of one compound differ by 13% on average, in the 39 that have several. In rev-vdW-DF2 the change between 92 like pairs was off by 14 kJ/mol (81% of its mean size), with the right sign in 40 of the 53 changes of 10 kJ/mol or more. On 29, the kelvins at which a measured pressure is reached were off by 8%, 12%, 8% and 12%, in that order of methods, and the pressures by a mean 1.0, 1.6, 1.0 and 1.7 powers of ten. For the 16 metal-organics, hypothetical packings included, log10 of the calculated pressure over the measured one averaged +1.2, +1.9, +0.1 and +2.4, and 9 M(acac)3's entropies of sublimation were 12 to 20% too high, which r²SCAN+rVV10's high enthalpies offset. Hypothetical packings were off by 24% in 25 enthalpies and 15% in 6 temperatures, in rev-vdW-DF2. The worst temperature, ZrBr4's, was off by -44%."], "members": [{"member": "Zr(C5Me5)(iPr-famd)Cl2 (C5Me5 is Cc1c(C)c(C)[c-](C)c1C; iPr-famd is CC(C)N=C[N-]C(C)C) in P2_12_12_1, COD 4063032", "rev-vdW-DF2": 133.3, "r²SCAN-D4": 116.7, "r²SCAN+rVV10": 137.6, "PBE0-D4": 113.9}, {"member": "Zr(C11H23N2)(C5Me5)Cl2 (C11H23N2 is CCN=C([N-]C(C)(C)C)C(C)(C)C; C5Me5 is Cc1c(C)c(C)[c-](C)c1C) in P2_1/c, COD 4063031", "rev-vdW-DF2": 148.4, "r²SCAN-D4": 126.5, "r²SCAN+rVV10": 152.2, "PBE0-D4": 121.3}], "agreement": {"margin": 2.0, "all methods": {"on_each_member's_sign": {"agree": 2, "disagree": 0}, "on_each_pair's_order": {"agree": 1, "disagree": 0}}, "r²SCAN-D4 against rev-vdW-DF2": {"on_each_member's_sign": {"agree": 2, "disagree": 0}, "on_each_pair's_order": {"agree": 1, "disagree": 0}, "mean_difference": -19.3, "mean_absolute_difference_as_percent_of_the_mean_size": 13.7, "mean_absolute_difference_in_changes_between_members_as_percent_of_their_mean_size": 35.1}, "r²SCAN+rVV10 against rev-vdW-DF2": {"on_each_member's_sign": {"agree": 2, "disagree": 0}, "on_each_pair's_order": {"agree": 1, "disagree": 0}, "mean_difference": 4.05, "mean_absolute_difference_as_percent_of_the_mean_size": 2.9, "mean_absolute_difference_in_changes_between_members_as_percent_of_their_mean_size": 3.3}, "PBE0-D4 against rev-vdW-DF2": {"on_each_member's_sign": {"agree": 2, "disagree": 0}, "on_each_pair's_order": {"agree": 1, "disagree": 0}, "mean_difference": -23.3, "mean_absolute_difference_as_percent_of_the_mean_size": 16.5, "mean_absolute_difference_in_changes_between_members_as_percent_of_their_mean_size": 51.0}}}]}